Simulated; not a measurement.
{"formula": "AgIrTe2", "space_group": "R-3m", "property": "relaxed structure and formation energy", "method": {"name": "r²SCAN+rVV10", "program": "our DFT code"}, "notes": ["A learned potential took the relaxation's first steps, and DFT finished it. No distortion of lower symmetry was looked for, except any that an order of spins or orbitals brings, so the crystal may be unstable against one.", "The hull is built from a list of measured and predicted phases of these elements, in the same method. Most of those were relaxed by a learned potential and then loosely by DFT, which in a few left the potential's cell as it was.", "In our tests the cohesive energies of 22 transition metals missed by 0.4 eV per atom on average, and a compound carries its elements' errors in proportion.", "The formation energy is relative to fcc Ag, fcc Ir and trigonal Te.", "Our list of phases has no other structure of this formula, so none was compared.", "r²SCAN+rVV10 puts Cu's and Ag's filled d levels too high, so such a compound's gap is typically 0.6 to 1.1 eV too narrow, and can close.", "With spin–orbit coupling a gap in r²SCAN+rVV10 is usually too narrow, so it needn't be nearer the real one than the gap without."], "caution": "Some of these results are doubtful; see the notes after them.", "structure": {"cell": {"a": 3.979, "c": 23.842}, "sites": [["Ag", "3a", 0, 0, 0], ["Ir", "3b", 0, 0, 0.5], ["Te", "6c", 0, 0, 0.1111]], "relaxed_in": "r²SCAN+rVV10", "before_relaxation": {"source": "a calculated one from the Alexandria database", "space_group": "R-3m", "cell": {"a": 4.049, "c": 23.957}, "sites": [["Ag", "3a", 0, 0, 0], ["Ir", "3b", 0, 0, 0.5], ["Te", "6c", 0, 0, 0.1122]]}}, "values": {"formation_energy_eV_per_atom": -0.102, "energy_above_hull_meV_per_atom": 154, "cohesive_energy_eV_per_atom": 4.05, "band_gap_eV": 0.34, "gap_is_direct": false, "least_direct_gap_eV": 1.13, "density_g_per_cm3": 8.46, "volume_Å3_per_atom": 27.24, "magnetic_order": "none", "formation_energy_with_spin_orbit_eV_per_atom": -0.084, "band_gap_with_spin_orbit_eV": 0.0, "states_at_fermi_level_with_spin_orbit_per_eV_per_atom": 0.014, "dimensions_of_bonding": 3, "is_polar": false, "nearest_neighbours_Å": {"Ag–Te": 2.65, "Ir–Te": 2.65}, "neighbours": {"Ag": "2 Te at 2.65 Å (180° apart)", "Ir": "6 Te at 2.65 Å [IrTe₆ octahedron, angles 83 to 97°]", "Te": "1 Ag at 2.65 Å and 3 Ir at 2.65 Å"}, "shortest_distances_of_other_pairs_Å": {"Ag–Ag": 3.98, "Ir–Ir": 3.98}, "lowest_mixture_of_other_formulas": [{"formula": "IrTe2", "space_group": "C2/m", "share_of_atoms": 0.75, "formation_energy_eV_per_atom": -0.341, "structure_is_from": "the Materials Project"}, {"formula": "Ag", "share_of_atoms": 0.25}], "energy_above_that_mixture_meV_per_atom": 154}, "notes_on_the_results": {"notes": ["The values with spin–orbit coupling rest on a further run, with no atom moved. All the others leave it out. In our tests on six compounds, our DFT code and VASP differed by 0.01 eV per atom on average in the coupling's effect on the formation energy. The states at the Fermi level that it has with the coupling are averaged over about 0.1 eV, and the mesh of k-points doesn't resolve so few.", "With a gap as narrow as this crystal's, r²SCAN+rVV10 can put the wrong valley lowest, as it does in Ge.", "Through its 6 Te, Ir shares edges with 6 Ir. That count leaves out Ag.", "No moments survive from a start with parallel spins.", "The band gap is indirect, from the zone-boundary point k = (0, 0, 1.5) to a point near k = (0, 0.31, 0.85). The least direct gap lies at a point near k = (0.02, 0.26, 0.84). Here k is in the reciprocal axes of the conventional cell.", "With spin–orbit coupling it has no gap, as the valence and conduction bands touch."], "on_the_method": {"known_error": "On compounds with a large volume per atom in our tests, it missed measured formation enthalpies by 0.06 eV per atom and volumes by 1.7% on average. Its competing phases and elements may have used any of our builds. Put on one zero, their energies agreed within 0.13 meV per atom in nine of ten, but about one magnetic run in fifty ended in another state."}}, "run_times": {"relaxation_and_ground_state": ["The learned potential PET-MAD, first guess at the structure, which DFT may not use (4 atoms): 13 s on 4 vCPUs (AMD EPYC).", "Our DFT code, r²SCAN+rVV10 single point, 6 runs (4 atoms): from 6 s (128 k-points, light settings) to 15 s (400 k-points) on 4 vCPUs (Intel Xeon), summing to 55 s.", "Our DFT code, r²SCAN+rVV10 relaxation (4 atoms, 196 k-points, 6 steps): 14 s on 4 vCPUs (Intel Xeon).", "Our DFT code, r²SCAN+rVV10 single point with band energies, 4 runs (4 atoms, 256 k-points): from 8 s (bands at 47 k-points) to 15 s (bands at 19 k-points) on 4 vCPUs (Intel Xeon), summing to 47 s.", "Our DFT code, r²SCAN+rVV10+SOC single point with band energies (4 atoms, 128 k-points, bands at 12 k-points): 24 s on 4 vCPUs (Intel Xeon).", "Our DFT code, r²SCAN+rVV10+SOC single point with density of states (4 atoms, 1,350 k-points): 46 s on 16 vCPUs (Intel Xeon).", "Together these used 22 vCPU-minutes."]}}